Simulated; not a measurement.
{"formula": "FeSb2", "space_group": "Pnnm", "property": "relaxed structure and formation energy", "method": {"name": "r²SCAN", "program": "dft", "known_error": "On magnetic metals in our tests, it missed measured formation enthalpies by 0.08 eV per atom and volumes by 2% on average."}, "notes": ["A learned potential took the relaxation's first steps, and DFT finished it. No distortion of lower symmetry was looked for, except any that an order of spins or orbitals brings, so the crystal may be unstable against one.", "The values with spin–orbit coupling rest on a further run, with no atom moved and the spins started along c. All the others leave it out.", "The hull is built from a list of measured and predicted phases of these elements, in the same method. Most of those were relaxed by a learned potential and then loosely by DFT, which in a few left the potential's cell as it was.", "In our tests the cohesive energies of 22 transition metals missed by 0.4 eV per atom on average, and a compound carries its elements' errors in proportion.", "r²SCAN puts the magnetic metals Cr, Fe and Co too low in energy beside many of their compounds, so one that has been made can seem unstable, most of all where that element is among its competing phases. In our tests, the formation energies of CoSb, Co₂P, Zr₂Co, HfCo₂, FeGe, FeSi and Cr₃Si lay about 0.1 to 0.2 eV per atom above measured ones, but those of Pt's alloys with Cr or Fe (CrPt₃, FePt, FePt₃ and Fe₃Pt) lay about as far below.", "r²SCAN can give a metal moments that are too large, or that the real one lacks, and can choose the wrong order."], "caution": "Some of these results are doubtful; see the notes after them.", "structure": {"cell": {"a": 5.711, "b": 6.517, "c": 3.394}, "sites": [["Fe", "2a", 0, 0, 0], ["Sb", "4g", 0.1966, 0.3588, 0]], "relaxed_in": "r²SCAN", "before_relaxation": {"source": "a measured one from the Crystallography Open Database", "space_group": "Pnnm", "cell": {"a": 5.833, "b": 6.538, "c": 3.197}, "sites": [["Fe", "2a", 0, 0, 0], ["Sb", "4g", 0.1885, 0.3561, 0]]}}, "values": {"formation_energy_eV_per_atom": 0.074, "energy_above_hull_meV_per_atom": 74, "cohesive_energy_eV_per_atom": 3.18, "band_gap_eV": 0.0, "states_at_fermi_level_per_eV_per_atom": 0.17, "unenhanced_sommerfeld_coefficient_mJ_per_K2_per_mol_of_atoms": 0.41, "density_g_per_cm3": 7.87, "volume_Å3_per_atom": 21.05, "magnetic_order": "antiferromagnetic", "kind_of_order_is_decided_in_this_method": true, "net_moment_μB_per_formula_unit": 0.0, "formation_energy_with_spin_orbit_eV_per_atom": 0.076, "band_gap_with_spin_orbit_eV": 0.0, "states_at_fermi_level_with_spin_orbit_per_eV_per_atom": 0.18, "dimensions_of_bonding": 3, "is_polar": false, "nearest_neighbours_Å": {"Fe–Sb": 2.59}, "neighbours": {"Fe": "6 Sb at 2.59 Å [octahedron, angles 82 to 98°]", "Sb": "3 Fe at 2.59 Å and 1 Sb at 2.90 Å"}, "shortest_distances_of_other_pairs_Å": {"Fe–Fe": 3.39}, "lowest_mixture_of_other_formulas": [{"formula": "Sb", "share_of_atoms": 0.667}, {"formula": "Fe", "share_of_atoms": 0.333}], "energy_above_that_mixture_meV_per_atom": 74}, "measured": ["Measured at an unlisted temperature: a = 5.833 Å, b = 6.538 Å and c = 3.197 Å (Acta Chemica Scandinavica, 1969; COD 9012543). The relaxed volume is 3.6% larger. In the measured cell, the relaxed fractional coordinates put every atom within 0.05 Å of its measured place.", "The measured band gap is 0.03 eV, above 50 K, from the activation of resistivity, on a single crystal, taken here to be of the form with space group Pnnm (Takahashi et al., arXiv:1310.3451, 2013).", "The measured least direct gap is 0.13 eV, for light polarised along the 3.2 Å axis, at a low temperature, from infrared reflectivity, on a single crystal (Herzog et al., arXiv:1012.3322, 2010).", "Measurements find no magnetic order, down to 2 K, by SQUID magnetometry, on a single crystal (Kassem et al., arXiv:2011.10343, 2020).", "The measured bulk modulus is 84 GPa, by high-pressure x-ray diffraction, on a powder (Petrovic et al., arXiv:cond-mat/0504458, 2005).", "The measured slope of the bulk modulus with pressure is 5 ± 1, by high-pressure x-ray diffraction, on a powder (Petrovic et al., arXiv:cond-mat/0504458, 2005).", "The measured highest infrared-active phonon that isn't an LO mode is 277 cm⁻¹, at 5 K, by infrared reflectance, on a single crystal (Homes et al., arXiv:1808.04786, 2018).", "The measured isomer shift of its Fe atoms is 0.449 mm/s, relative to α-iron at room temperature, at 295 K, by Mössbauer spectroscopy, on single crystals (Hu et al., arXiv:0801.1688, 2008).", "The measured quadrupole splitting of its Fe atoms is 1.573 mm/s, at 4.2 K, by Mössbauer spectroscopy, on single crystals (Hu et al., arXiv:0801.1688, 2008).", "Another published value of the quadrupole splitting of its Fe atoms is 1.275 mm/s, at 295 K, by Mössbauer spectroscopy, on single crystals (Hu et al., arXiv:0801.1688, 2008).", "A measured gap includes the effects of vibrations and of spin–orbit coupling, which usually narrow it, and an optical one is lower again by the exciton's binding. Where the gap is indirect, a value that isn't said to be direct or indirect may be the lowest direct gap.", "Measured: band gap 0.05 eV.", "Measured: band gap 0.03 eV (orthorhombic marcasite-type, single crystal, 10 K, infrared reflectivity).", "Measured: band gap 0.03 eV (single crystal, thermally activated resistivity).", "Measured: density 8.16 g/cm³ (loellingite, 298 K).", "Measured: density 8.154 g/cm³ (loellingite, 298 K).", "Measured: density 8.27 g/cm³ (marcasite, from X-ray cell).", "Measured: formation enthalpy -15.1 kJ/mol, or -0.0522 eV/atom (298 K).", "Measured: formation enthalpy -15.1 kJ/mol (298 K).", "Measured: volume 20.32 Å³/atom (diffraction)."], "notes_on_the_results": {"notes": ["The states at the Fermi level are averaged over about 0.1 eV. Its bands overlap so little that this average may be what gives it most of them, so they and the Sommerfeld coefficient are only rough.", "Its cell's c ends 6% longer than in the measured structure from which it began, which is beyond the usual error.", "The formation energy is relative to ferromagnetic bcc Fe and rhombohedral Sb.", "Learned potentials relaxed some other structures of this formula and put them higher, and DFT didn't calculate them. The nearest is in space group I4/mcm, and is estimated to lie about 155 meV per atom higher.", "The relaxed crystal is itself among the listed phases, one from the Materials Project, and the Materials Project or the COD lists a sample in its space group.", "In its magnetic order, a distortion shifts atoms by up to 0.06 Å, which is averaged out in the structure that is given.", "It has no gap, as the valence and conduction bands overlap, by at least 0.14 eV.", "With spin–orbit coupling it has no gap, as the valence and conduction bands overlap by at least 0.15 eV. Without it there is none, as they overlap by at least 0.14 eV. The two overlaps come from different k-points, so a change in them needn't all be the coupling's.", "Its bands, in r²SCAN, touch or overlap only slightly, and that functional can close a real gap."]}, "run_times": {"relaxation_and_ground_state": ["r²SCAN single point, 19 runs: from 5 s (6 atoms, 240 k-points, light settings) to 1.7 min (6 atoms, 720 k-points, spin-polarised) on 4 vCPUs, summing to 13 min.", "r²SCAN single point, 11 runs (spin-polarised): from 10 s (12 atoms, 120 k-points, light settings) to 3.7 min (24 atoms, 180 k-points) on 16 vCPUs, summing to 14 min.", "r²SCAN relaxation, 9 runs (spin-polarised): from 84 s (6 atoms, 720 k-points, 5 steps) to 13 min (24 atoms, 80 k-points, 8 steps) on 16 vCPUs, summing to 38 min.", "r²SCAN relaxation, with its SCF unconverged (6 atoms, 280 k-points, spin-polarised, 1 step): 46 s on 16 vCPUs (AMD EPYC).", "r²SCAN single point with band energies, 3 runs (24 atoms, 180 k-points, spin-polarised): from 4.5 min (bands at 44 k-points) to 10 min (bands at 120 k-points) on 16 vCPUs, summing to 21 min.", "r²SCAN single point with density of states (24 atoms, 75 k-points, 600-point k-mesh for the density of states, spin-polarised): 5.9 min on 16 vCPUs (AMD EPYC).", "r²SCAN+SOC single point with density of states (24 atoms, 75 k-points, 600-point k-mesh for the density of states): 36 min on 16 vCPUs (Intel Xeon).", "r²SCAN+SOC single point with band energies (24 atoms, 75 k-points, bands at 15 k-points): 16 min on 16 vCPUs (Intel Xeon).", "Together these used 36 vCPU-hours."]}}